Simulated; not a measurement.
{"formula": "LiScNiPb", "space_group": "F-43m", "property": "band gap", "method": {"name": "HSE06, without phonons or spin–orbit coupling, but for the values that name the coupling", "program": "dft", "known_error": "In our tests on eight compounds of Cr, Fe, Co or Ni without moments, HSE06's gap was always wider than the measured one, by 0.5 to 2.3 eV, about as much as it lay above plain r²SCAN's."}, "notes": ["HSE06's band edges were sought on its k-mesh, at points where the ground state's bands lie at or near their edges, and where its own levels pointed to a narrower gap. So a place that symmetry doesn't fix is usually taken from those bands, and is only rough.", "The change that spin–orbit coupling makes to the gap is from HSE06 made self-consistent with it.", "Coordinates of k are in the reciprocal axes of the conventional cell."], "values": {"band_gap_eV": 0.5, "gap_type": "indirect", "valence_top_at": "near k = (0.21, 0.21, 0)", "conduction_bottom_at": "near k = (0.67, 0, 0)", "least_direct_gap_eV": 1.06, "least_direct_gap_at": "near k = (0.25, 0.25, 0)", "band_gap_with_spin_orbit_eV": 0.5, "least_direct_gap_with_spin_orbit_eV": 1.02}, "structure": {"cell": {"a": 6.382}, "sites": [["Li", "4a", 0, 0, 0], ["Sc", "4c", 0.25, 0.25, 0.25], ["Ni", "4b", 0.5, 0.5, 0.5], ["Pb", "4d", 0.75, 0.75, 0.75]], "relaxed_in": "r²SCAN", "starting_structure": "a calculated one from the Open Quantum Materials Database"}, "ground_state": {"method": "r²SCAN", "program": "dft", "energy_above_hull_meV_per_atom": 20, "band_gap_eV": 0.44, "band_gap_with_spin_orbit_eV": 0.44, "magnetic_order": "none"}, "run_times": {"this_property": ["HSE06 single point with band energies, 3 runs (4 atoms): from 6 s (6×6×6 k-mesh, bands at 1 k-point) to 11 s (6×6×6 k-mesh, bands at 2 k-points) on 16 vCPUs, summing to 23 s.", "HSE06+SOC single point with band energies (4 atoms, 4×4×4 k-mesh, bands at 3 k-points): 37 s on 16 vCPUs (Intel Xeon).", "Together these used 16 vCPU-minutes."]}}